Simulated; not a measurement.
{"material": "P6₃/mmc Pt₂B(0001) on Pm-3m NdCd(110)", "family": "joints between two conductors", "design": {"substrate": "NdCd", "film": "Pt2B", "fit": 1}, "method": "One abrupt interface between two stoichiometric slabs in vacuum, at 0 K, with the film strained to the substrate. Indices are on the axes of each space group's standard setting. Each crystal was relaxed beforehand in r²SCAN+rVV10 in VASP. The learned potential PET-MAD ranked its faces and endings, and with D3 chose the arrangement, and but for magnetic metals and some other magnets set the film's thinning and inner displacements and each slab's far face, which DFT holds as they are. r²SCAN+rVV10 in our DFT code (PAW, 480 eV, dipole correction) relaxed up to 6 Å on each side of the interface, and the same atoms of each slab alone, for up to three pairs of endings. The values are those of the pair with the highest work of separation less the cost of its two cuts, which is the potential's less what the bare slabs gain in DFT.", "check_against_measurements": {"summary": "The works were compared with published values for 30 pairs. The 6 pairs of solid elements, whose values rest on estimated surface energies, were 0.27 J/m² off (root mean square), but the 24 of a metal on a carbide, nitride or boride, mostly measured as liquid drops and then raised by 28% (the median by which the solid metals' calculated surface energies exceed their liquids' measured surface tensions), were 1.3 J/m² too high on average, and their differences hardly beat predicting none (1.15 against 1.26 J/m²). The work functions of 41 faces, nearly all of elements, were 0.31 eV off, and 0.11 eV too low on average. Works between other compounds, and the distance, are unchecked. About a fifth of the library was added after this comparison: most of its magnets, ordered alloys and semimetals, every crystal of over 24 atoms, and those with Pr, Nd or a noble gas.", "properties": {"work of separation": {"bar": "missed, with an error in a change of 1.18 J/m², against a bar of 0.45 and 1.44 for predicting no change", "least_change_taken_as_resolved": "1.45 J/m²"}, "contact potential": {"bar": "missed, with an error in a change of 0.41 eV, against a bar of 0.30 and 0.82 for predicting no change", "least_change_taken_as_resolved": "0.45 eV"}}}, "warnings": ["The 4f electrons of Nd are held in the core, as for a trivalent atom, by pslibrary's PAW files with an added f projector that was set by agreement with VASP.", "Nothing tests how far the two crystals would react in time, or whether this interface could be grown. Other faces, endings or oxygen contents can give very different values."], "substrate": {"formula": "NdCd", "space_group": "Pm-3m", "lattice_lengths_A": [3.823, 3.823, 3.823], "face": "(110)", "cells_in_the_ending": 1, "outer_planes_before_relaxing": "NdCd, NdCd at 2.7 Å", "on_the_relaxed_bare_face": "each element's outermost atom lies at a depth of 0.0 Å for Cd and 0.1 Å for Nd", "bare_work_function_eV": 3.59}, "film": {"formula": "Pt2B", "space_group": "P6_3/mmc", "lattice_lengths_A": [2.923, 2.923, 10.326], "face": "(0001)", "cells_in_the_ending": 1, "outer_planes_before_relaxing": "Pt, B at 1.4 Å, Pt at 2.8 Å", "on_the_relaxed_bare_face": "each element's outermost atom lies at a depth of 0.0 Å for Pt and 1.3 Å for B", "note": "The lattice lengths are the unstrained crystal's, and the bare levels the strained film's.", "bare_work_function_eV": 5.39}, "fit": "11 cells of Pt₂B(0001) on 4 of NdCd(110), with [5-4-10] along [001], in 82.7 Å² and 139 atoms; the film is strained by +4.1% and −2.4% in the plane and −0.7% along its normal", "values": {"work_of_separation_J_per_m2": 3.49, "shortest_distance_across_A": 2.71, "contact_potential_eV": 1.8}, "standard_errors": {}, "definitions": {"work_of_separation_J_per_m2": "The energy to part the interface into two relaxed slabs, with the film still strained.", "shortest_distance_across_A": "The shortest distance between an atom of the substrate and one of the film.", "contact_potential_eV": "The film's work function less the substrate's, on the bare faces that join."}, "search": ["the learned potential PET-MAD, with D3's dispersion, relaxed 32 placings, and has a work of separation of 3.22 J/m² for this one", "NdCd ends, before relaxing and in one cell of its face, in NdCd, NdCd at 2.7 Å", "Pt₂B ends, before relaxing and in one cell of its face, in Pt, B at 1.4 Å, Pt at 2.8 Å", "the potential has no spin, and was given La in place of Nd"], "other_endings": [], "bonding": "shortest distance across 2.71 Å (Pt–Cd, the film's atom first); contacts within 1.17 times their covalent radii and 0.7 Å of both atoms' shortest: Pt–Cd 13.3 per nm² at 2.71–3.18 Å, Pt–Nd 13.3 per nm² at 2.79–3.35 Å", "structure": {"cell_A": [[7.645, 0.0, 0.0], [0.0, 10.812, 0.0], [0.0, 0.0, 40.32]], "symbols": "Nd Cd Nd Cd Nd Cd Nd Cd Nd Cd Nd Cd Nd Cd Nd Cd Nd Cd Nd Cd Nd Cd Nd Cd Nd Cd Nd Cd Nd Cd Nd Cd Nd Cd Nd Cd Nd Cd Nd Cd Pt B Pt Pt B Pt Pt B Pt Pt B Pt Pt B Pt Pt B Pt Pt B Pt Pt B Pt Pt B Pt Pt B Pt Pt B Pt Pt B Pt Pt B Pt Pt B Pt Pt B Pt Pt B Pt Pt B Pt Pt B Pt Pt B Pt Pt B Pt Pt B Pt Pt B Pt Pt B Pt Pt B Pt Pt B Pt Pt B Pt Pt B Pt Pt B Pt Pt B Pt Pt B Pt Pt B Pt Pt B Pt Pt B Pt", "substrate_atoms": 40, "positions_from_the_learned_potential_A": [[7.64, 10.81, 6.77], [1.91, 2.7, 7.07], [7.64, 2.7, 9.78], [1.92, 0.0, 9.46], [0.0, 0.0, 12.49], [1.91, 2.7, 12.49], [0.0, 2.81, 15.36], [1.7, 10.67, 15.21], [0.18, 0.4, 18.05], [2.46, 2.87, 18.19], [7.64, 5.4, 6.77], [1.91, 8.11, 7.07], [7.64, 8.11, 9.78], [1.92, 5.41, 9.46], [0.0, 5.41, 12.49], [1.91, 8.11, 12.49], [7.6, 7.82, 15.26], [2.13, 5.3, 15.26], [0.03, 4.99, 18.05], [1.48, 8.15, 18.13], [3.82, 10.81, 6.77], [5.74, 2.7, 7.07], [3.82, 2.7, 9.78], [5.74, 0.0, 9.46], [3.82, 0.0, 12.49], [5.73, 2.7, 12.49], [3.81, 2.42, 15.25], [5.97, 10.71, 15.29], [3.81, 10.59, 18.06], [5.42, 2.67, 18.16], [3.82, 5.4, 6.77], [5.74, 8.11, 7.07], [3.82, 8.11, 9.78], [5.74, 5.41, 9.46], [3.82, 5.41, 12.49], [5.73, 8.11, 12.49], [3.81, 8.19, 15.33], [5.52, 5.28, 15.22], [3.9, 5.92, 18.01], [6.12, 8.27, 18.17], [6.07, 3.9, 33.55], [4.97, 5.2, 32.23], [6.08, 3.91, 30.79], [5.01, 5.19, 28.44], [6.11, 3.9, 27.06], [5.0, 5.19, 25.69], [6.03, 3.92, 23.33], [4.88, 5.21, 21.96], [5.99, 3.98, 20.55], [0.51, 5.87, 33.55], [7.05, 7.17, 32.23], [0.52, 5.88, 30.79], [7.09, 7.15, 28.44], [0.55, 5.86, 27.06], [7.09, 7.16, 25.69], [0.51, 5.86, 23.39], [7.04, 7.19, 22.02], [0.52, 5.95, 20.65], [3.29, 4.89, 33.55], [2.19, 6.18, 32.23], [3.3, 4.89, 30.79], [2.23, 6.17, 28.44], [3.33, 4.88, 27.06], [2.22, 6.17, 25.69], [3.26, 4.85, 23.34], [2.21, 6.2, 22.03], [3.16, 4.85, 20.56], [7.46, 8.82, 33.55], [6.36, 10.12, 32.23], [7.47, 8.83, 30.79], [6.4, 10.1, 28.44], [7.5, 8.81, 27.06], [6.39, 10.1, 25.69], [7.46, 8.83, 23.32], [6.4, 10.14, 22.0], [7.54, 8.86, 20.54], [2.59, 7.83, 33.55], [1.49, 9.13, 32.23], [2.6, 7.84, 30.79], [1.53, 9.12, 28.44], [2.64, 7.83, 27.06], [1.53, 9.12, 25.69], [2.59, 7.86, 23.35], [1.52, 9.14, 21.97], [2.68, 7.8, 20.58], [5.37, 6.85, 33.55], [4.27, 8.15, 32.23], [5.38, 6.86, 30.79], [4.31, 8.14, 28.44], [5.42, 6.85, 27.06], [4.31, 8.14, 25.69], [5.37, 6.84, 23.34], [4.28, 8.12, 22.02], [5.4, 6.82, 20.55], [6.76, 0.95, 33.55], [5.66, 2.25, 32.23], [6.77, 0.96, 30.79], [5.7, 2.24, 28.44], [6.81, 0.95, 27.06], [5.7, 2.24, 25.69], [6.73, 0.99, 23.36], [5.59, 2.31, 21.98], [6.64, 0.98, 20.6], [1.9, 10.78, 33.55], [0.8, 1.27, 32.23], [1.91, 10.79, 30.79], [0.84, 1.26, 28.44], [1.94, 10.78, 27.06], [0.83, 1.26, 25.69], [1.88, 0.0, 23.32], [0.74, 1.23, 21.95], [1.93, 10.76, 20.56], [4.68, 9.8, 33.55], [3.58, 0.29, 32.23], [4.69, 9.81, 30.79], [3.62, 0.27, 28.44], [4.72, 9.79, 27.06], [3.61, 0.28, 25.69], [4.68, 9.82, 23.34], [3.6, 0.26, 21.94], [4.79, 9.7, 20.59], [1.2, 2.92, 33.55], [0.1, 4.22, 32.23], [1.21, 2.93, 30.79], [0.14, 4.2, 28.44], [1.25, 2.91, 27.06], [0.14, 4.21, 25.69], [1.14, 2.92, 23.33], [0.05, 4.25, 21.95], [1.08, 2.9, 20.58], [3.98, 1.94, 33.55], [2.88, 3.23, 32.23], [3.99, 1.94, 30.79], [2.92, 3.22, 28.44], [4.03, 1.93, 27.06], [2.92, 3.22, 25.69], [3.94, 1.94, 23.32], [2.78, 3.18, 21.96], [3.93, 1.93, 20.55]], "relaxed_positions_A": [[7.64, 10.81, 6.77], [1.91, 2.7, 7.07], [7.64, 2.7, 9.78], [1.92, 0.0, 9.46], [0.0, 0.0, 12.49], [1.91, 2.7, 12.49], [0.02, 2.7, 15.22], [1.99, 10.86, 15.13], [0.11, 0.28, 17.93], [2.4, 2.78, 18.08], [7.64, 5.4, 6.77], [1.91, 8.11, 7.07], [7.64, 8.11, 9.78], [1.92, 5.41, 9.46], [0.0, 5.41, 12.49], [1.91, 8.11, 12.49], [7.64, 8.2, 15.21], [1.85, 5.47, 15.17], [-0.0, 4.96, 17.94], [1.48, 8.1, 18.02], [3.82, 10.81, 6.77], [5.74, 2.7, 7.07], [3.82, 2.7, 9.78], [5.74, 0.0, 9.46], [3.82, 0.0, 12.49], [5.73, 2.7, 12.49], [3.84, 2.81, 15.22], [5.68, 10.86, 15.16], [3.78, 10.6, 17.97], [5.44, 2.61, 18.06], [3.82, 5.4, 6.77], [5.74, 8.11, 7.07], [3.82, 8.11, 9.78], [5.74, 5.41, 9.46], [3.82, 5.41, 12.49], [5.73, 8.11, 12.49], [3.82, 8.1, 15.22], [5.81, 5.46, 15.16], [3.85, 5.85, 17.93], [6.04, 8.2, 18.06], [6.06, 3.91, 33.4], [4.97, 5.21, 32.09], [6.08, 3.92, 30.65], [5.0, 5.2, 28.29], [6.11, 3.91, 26.92], [5.0, 5.2, 25.55], [5.99, 3.92, 23.16], [4.84, 5.2, 21.81], [5.97, 3.98, 20.39], [0.5, 5.88, 33.4], [7.05, 7.18, 32.09], [0.52, 5.89, 30.65], [7.09, 7.16, 28.29], [0.55, 5.87, 26.92], [7.09, 7.17, 25.55], [0.49, 5.85, 23.22], [7.01, 7.17, 21.89], [0.49, 5.98, 20.49], [3.28, 4.9, 33.4], [2.19, 6.19, 32.09], [3.3, 4.9, 30.65], [2.22, 6.18, 28.29], [3.33, 4.89, 26.92], [2.22, 6.18, 25.55], [3.22, 4.81, 23.19], [2.18, 6.17, 21.89], [3.12, 4.78, 20.44], [7.46, 8.83, 33.4], [6.36, 10.13, 32.09], [7.47, 8.84, 30.65], [6.39, 10.11, 28.29], [7.5, 8.82, 26.92], [6.39, 10.11, 25.55], [7.46, 8.82, 23.14], [6.38, 10.13, 21.86], [7.55, 8.85, 20.36], [2.59, 7.84, 33.4], [1.49, 9.14, 32.09], [2.6, 7.85, 30.65], [1.53, 9.13, 28.29], [2.63, 7.84, 26.92], [1.53, 9.13, 25.55], [2.56, 7.85, 23.18], [1.51, 9.12, 21.79], [2.68, 7.76, 20.42], [5.37, 6.86, 33.4], [4.27, 8.16, 32.09], [5.38, 6.87, 30.65], [4.31, 8.15, 28.29], [5.41, 6.86, 26.92], [4.31, 8.15, 25.55], [5.35, 6.82, 23.17], [4.25, 8.1, 21.88], [5.38, 6.79, 20.4], [6.76, 0.96, 33.4], [5.66, 2.26, 32.09], [6.77, 0.97, 30.65], [5.7, 2.25, 28.29], [6.8, 0.96, 26.92], [5.7, 2.25, 25.55], [6.67, 1.0, 23.2], [5.56, 2.3, 21.82], [6.61, 0.96, 20.45], [1.89, 10.79, 33.4], [0.8, 1.28, 32.09], [1.91, 10.8, 30.65], [0.83, 1.27, 28.29], [1.94, 10.79, 26.92], [0.83, 1.27, 25.55], [1.87, -0.0, 23.12], [0.7, 1.23, 21.83], [1.92, 10.74, 20.36], [4.67, 9.81, 33.4], [3.58, 0.3, 32.09], [4.69, 9.82, 30.65], [3.61, 0.28, 28.29], [4.72, 9.8, 26.92], [3.61, 0.29, 25.55], [4.68, 9.79, 23.19], [3.58, 0.22, 21.81], [4.8, 9.65, 20.44], [1.2, 2.93, 33.4], [0.1, 4.23, 32.09], [1.21, 2.94, 30.65], [0.14, 4.22, 28.29], [1.24, 2.92, 26.92], [0.14, 4.22, 25.55], [1.08, 2.92, 23.19], [0.01, 4.26, 21.8], [1.05, 2.87, 20.45], [3.98, 1.95, 33.4], [2.88, 3.25, 32.09], [3.99, 1.96, 30.65], [2.92, 3.23, 28.29], [4.02, 1.94, 26.92], [2.92, 3.23, 25.55], [3.91, 1.92, 23.16], [2.74, 3.15, 21.85], [3.92, 1.89, 20.4]], "largest_force_eV_per_A": 0.047}, "run_times": ["structure search with the learned potential PET-MAD and D3 (139 atoms): 226 s on 16 vCPUs (AMD EPYC).", "r²SCAN+rVV10 relaxation of a slab in our DFT code, 3 runs (40 to 139 atoms): 269 to 1,280 s each on 16 vCPUs (Intel Xeon).", "r²SCAN+rVV10 single point of a slab in our DFT code, 3 runs (40 to 139 atoms): 113 to 711 s each on 16 vCPUs (AMD EPYC, Intel Xeon)."]}